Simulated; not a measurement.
{"formula": "Cr2PaSbO8", "space_group": "I-4m2", "property": "effective masses", "method": {"name": "r²SCAN+U without spin–orbit coupling or phonons, as the bare bands' conductivity masses, averaged over each edge's carriers at 300 K", "program": "The DFT code and BoltzTraP2 26.3.1", "known_error": "We have no test on magnets or on f bands, whose masses depend strongly on the functional and the U."}, "notes": ["A carrier's mass is the harmonic mean over directions.", "The distance to the next band is the least at one k-point, among the states within 0.1 eV of the edge.", "A density-of-states mass is that of one band with both spins which would hold as many carriers.", "The moments are held in their order, which a real crystal may have lost at 300 K. Another order, even of nearly the same energy, can halve or double a heavy mass.", "These masses can depend strongly on the U, and with the same U two codes differed by a quarter in one of our tests. Real carriers in such a crystal may hop as small polarons, which are left out.", "In reality an actinide's 5f bands are much changed by spin–orbit coupling and by correlation, which are left out, so the figures for any edge that is made of them are only a rough guide.", "Coordinates of k are in the reciprocal axes of the conventional cell.", "The remaining notes are on the crystal's structure and ground state.", "Few compounds of Pa have been made, so a missing competing phase is likelier than usual.", "r²SCAN+U can choose the wrong magnetic order, or give one to a crystal that really has none."], "caution": "Some of these results are doubtful; see the notes after them.", "structure": {"cell": {"a": 7.04, "c": 6.468}, "sites": [["Cr", "2a", 0, 0, 0], ["Cr", "2c", 0, 0.5, 0.25], ["Pa", "2b", 0, 0, 0.5], ["Sb", "2d", 0, 0.5, 0.75], ["O", "8i", 0.18, 0, 0.1907], ["O", "8i", 0.3126, 0, 0.5692]], "relaxed_in": "r²SCAN+U (U = 1 eV on Cr)", "starting_structure": "a calculated one from the Alexandria database"}, "values": {"electron_mass_mₑ": 1.0, "electron_masses_by_direction_mₑ": {"in the ab plane": 2.4, "along c": 0.48}, "electron_density_of_states_mass_mₑ": 0.83, "effective_density_of_conduction_states_at_300_K_per_cm3": 1.9e+19, "conduction_bottom_at": "Γ", "distance_to_the_next_conduction_band_of_its_spin_eV": 0.52, "distance_to_the_conduction_bottom_of_the_other_spin_eV": 0.87, "hole_mass_mₑ": 1.4, "hole_masses_by_direction_mₑ": {"in the ab plane": 1.5, "along c": 1.2}, "hole_density_of_states_mass_mₑ": 1.4, "effective_density_of_valence_states_at_300_K_per_cm3": 4.2e+19, "valence_top_at": "near k = (0, 0, 0.44)", "distance_to_the_next_valence_band_of_its_spin_eV": 0.5, "distance_to_the_valence_top_of_the_other_spin_eV": 0.75}, "ground_state": {"method": "r²SCAN+U", "program": "dft", "energy_above_hull_meV_per_atom": 324, "magnetic_order": "ferromagnetic", "kind_of_order_is_decided_in_this_method": false}, "notes_on_the_results": {"notes": ["HSE06 puts the valence top at zone-boundary point k = (0.5, 0.5, 0), so the holes' masses may differ from these.", "The gap of these bands, 0.42 eV, is well under HSE06's, 1.53, but HSE06 can overstate the gaps of such compounds, so either may be the nearer.", "The real crystal may be a metal, without these band edges.", "The remaining notes are on the crystal's structure and ground state.", "The magnetic order is undecided, since the lowest states are too close to rank with confidence.", "The gap depends on the order: in r²SCAN+U and on the same k-points, another state, with opposed spins and no net moment, has a gap that is 0.20 eV wider.", "In our tests on oxides of tetravalent or pentavalent Cr, so narrow a gap in r²SCAN with a U was typically a quarter of HSE06's. So it may be several times too narrow, though the only one that we could set against measurement was too wide."]}, "run_times": {"this_property": ["r²SCAN+U single point with band energies, 5 runs (12 atoms, 256 k-points, spin-polarised): from 29 s (bands at 40 k-points) to 83 s (bands at 320 k-points) on 16 vCPUs (Intel Xeon), summing to 4.9 min.", "r²SCAN+U single point with band energies (12 atoms, 256 k-points, bands at 1 k-point, spin-polarised): 4.8 min on 4 vCPUs (Intel Xeon).", "BoltzTraP2, band interpolation and Boltzmann transport (12 atoms, 2 bands, 484 irreducible k-points): 5 s on 4 vCPUs (Intel Xeon).", "Together these used 98 vCPU-minutes."]}}